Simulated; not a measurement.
{"formula": "LaP7", "space_group": "P2_1/c", "property": "Seebeck coefficient against doping and temperature", "of": {"carriers": "holes"}, "method": {"name": "Boltzmann equation at a constant relaxation time, on HSE06's bands with spin–orbit coupling, as our own script fitted them to its levels and r²SCAN's", "program": "The DFT code and BoltzTraP2 26.3.1", "known_error": "In our only tests with gaps over 1 eV in r²SCAN, on three oxides and TiCoSb, whose gaps reach 2.2 eV, it fell short of all 14 measured coefficients, typically by a third. Our checks add no k-points between the lines that a note describes, so a value can occasionally be off by several times what they show, above all where many bands cross near an edge, as in a supercell."}, "notes": ["Each mass is that of one parabolic band with as many holes and the same conductivity or Seebeck coefficient.", "The values without an axis are for grains of all orientations side by side. In so low a symmetry the axes are the conductivity's principal ones, which are found anew at each doping and temperature.", "While one sign of carrier conducts, the coefficient depends on how the relaxation time changes with energy, and not on its length. The second set of values has scattering in proportion to the density of states, which in doped crystals missed measurements by more, nearly always falling short, and sometimes had the wrong sign.", "The highest power factor is sought among the dopings of 10¹⁷ to 10²¹ per cm³ that give the coefficient the carriers' own sign, and leave the Fermi level within 0.5 eV of the gap.", "Doping only moves the Fermi level in the static crystal's bands, which is crude at 10²¹ per cm³. Phonon drag and polarons are left out, and whether the crystal can be so doped or so heated isn't calculated."], "structure": {"cell": {"a": 7.047, "b": 11.763, "c": 10.342, "beta": 129.55}, "sites": [["La", "4e", 0.1136, 0.1511, 0.2159], ["P", "4e", 0.1629, 0.0113, 0.5089], ["P", "4e", 0.2682, 0.6002, 0.6802], ["P", "4e", 0.2874, 0.7195, 0.2493], ["P", "4e", 0.2966, 0.6613, 0.0493], ["P", "4e", 0.3146, 0.0353, 0.9094], ["P", "4e", 0.3163, 0.189, 0.0286], ["P", "4e", 0.3621, 0.1136, 0.7375]], "relaxed_in": "r²SCAN", "starting_structure": "a calculated one from the Materials Project"}, "values": {"net_doping_per_cm3": [1e+18, 1e+19, 1e+20, 1e+21], "seebeck_coefficient_microvolt_per_K": {"300 K": [617, 420, 231, 78], "600 K": [704, 506, 309, 122], "900 K": [733, 545, 347, 152]}, "seebeck_coefficient_with_scattering_by_density_of_states_microvolt_per_K": {"300 K": [543, 346, 160, 32], "600 K": [647, 449, 255, 90], "900 K": [682, 510, 314, 137]}, "seebeck_coefficient_by_axis_microvolt_per_K": {"best conducting": {"300 K": [621, 423, 233, 68], "600 K": [692, 494, 296, 100], "900 K": [716, 524, 325, 126]}, "second": {"300 K": [615, 417, 227, 69], "600 K": [699, 501, 304, 116], "900 K": [725, 544, 346, 152]}, "third": {"300 K": [null, null, null, null], "600 K": [null, null, null, 172], "900 K": [null, null, 388, 192]}}, "conductivity_over_relaxation_time_1e18_per_ohm_m_s": {"300 K": [0.024, 0.24, 2.3, 17], "600 K": [0.017, 0.17, 1.6, 13], "900 K": [0.013, 0.13, 1.2, 10]}, "conductivity_over_relaxation_time_by_axis_1e18_per_ohm_m_s": {"best conducting": {"300 K": [0.036, 0.35, 3.4, 25], "600 K": [0.024, 0.24, 2.3, 17], "900 K": [0.017, 0.17, 1.6, 13]}, "second": {"300 K": [0.025, 0.24, 2.3, 16], "600 K": [0.016, 0.16, 1.6, 12], "900 K": [0.012, 0.12, 1.2, 9.9]}, "third": {"300 K": [null, null, null, null], "600 K": [null, null, null, 8.9], "900 K": [null, null, 0.88, 8.5]}}, "undoped_seebeck_coefficient_microvolt_per_K": {"900 K": -358}, "undoped_seebeck_coefficient_with_scattering_by_density_of_states_microvolt_per_K": {"900 K": -662}, "undoped_seebeck_coefficient_by_axis_microvolt_per_K": {"best conducting": {"900 K": -609}, "second": {"900 K": 203}, "third": {"900 K": null}}, "undoped_conductivity_over_relaxation_time_1e18_per_ohm_m_s": {"900 K": 0.0019}, "undoped_conductivity_over_relaxation_time_by_axis_1e18_per_ohm_m_s": {"best conducting": {"900 K": 0.0037}, "second": {"900 K": 0.0012}, "third": {"900 K": 0.00093}}, "undoped_carriers_of_each_sign_per_cm3": {"900 K": 4.6e+16}, "fermi_level_below_the_valence_band_top_eV": {"300 K": [-0.12, -0.06, 0.0, 0.1], "600 K": [-0.31, -0.19, -0.07, 0.08], "900 K": [-0.52, -0.34, -0.16, 0.04]}, "conductivity_mass_in_electron_masses": {"300 K": [1.2, 1.2, 1.2, 1.7], "600 K": [1.7, 1.7, 1.7, 2.2], "900 K": [2.2, 2.2, 2.3, 2.7]}, "seebeck_mass_in_electron_masses": {"300 K": [2.6, 2.6, 2.7, 2.7], "600 K": [2.6, 2.6, 2.5, 2.3], "900 K": [2.3, 2.3, 2.3, 2.1]}, "highest_power_factor_over_relaxation_time_1e10_W_per_m_K2_s": {"300 K": 14, "600 K": 23, "900 K": 26}, "doping_at_that_power_factor_per_cm3": {"300 K": 3e+20, "600 K": 5e+20, "900 K": 6e+20}, "seebeck_coefficient_at_that_power_factor_microvolt_per_K": {"300 K": 151, "600 K": 182, "900 K": 190}, "gap_of_these_bands_eV": 1.43}, "ground_state": {"method": "r²SCAN", "program": "dft", "energy_above_hull_meV_per_atom": 0, "magnetic_order": "none"}, "notes_on_the_results": {"notes": ["The bands are r²SCAN's, corrected by a fit to HSE06's own levels at 46 k-points. Near the edges the fit misses a point that is left out of it by about 7 meV, on average.", "The bands have a gap of 1.43 eV, against a gap of 1.06 eV in r²SCAN with spin–orbit coupling. HSE06 places f bands only roughly, so these results would be unreliable if the narrow f bands of La lay near a band edge, which this calculation doesn't tell.", "Within 0.3 eV of their top, the valence bands have maxima at a point near k = (0.22, 0.36, 0.2) (2 valleys) and at a point near k = (0.22, 0.5, 0.2) (2 valleys, 0.03 eV lower). Here k is in the reciprocal axes of the conventional cell. Valleys with a barrier of under 15 meV between them count as one. Where two bands cross, the interpolation can make the crossing look like a valley.", "The sums count the calculated bands' states within 1.2 eV of the band edges, with BoltzTraP2's limit on the Fermi function's argument (fd._FD_XMAX) set to 60. For the second set, our script finds the mean squared velocity at each energy in bins of 0.005 meV, on up to eight randomly shifted k-meshes.", "BoltzTraP2 interpolated the bands from 534 k-points that symmetry leaves distinct, and misses further points near the edges by about 2 meV. The crystal's lattice planes lie up to 11.8 Å apart, so each k-point near a band edge was put on a line of 12 across the zone, at right angles to those planes. As a check, the sums were repeated with lines of half as many, and with a Fourier series that is smoother from one line to the next, each time with other random shifts. That changes the given tables of Seebeck coefficients and conductivities by 5% or less, with a coefficient's size taken as at least 86 μV/K and at most 500. Any that it changes by over 5%, or doesn't give, is null, as is an axis's coefficient wherever its conductivity is. So is any mass or power factor that rests on one, or itself changes by over 10%, or whose best doping isn't settled.", "At 900 K and light doping, the undoped crystal's own electrons and holes shrink the second set's values. Those values then hang on the gap.", "The undoped values hang on the gap, and the coefficient above all on the assumption that electrons and holes have the same relaxation time. At 900 K they hold only for a perfect crystal, since a real one's defects can outnumber so few carriers. At 300 and 600 K so few carriers cross the gap that they aren't given.", "The remaining notes are on the crystal's structure and ground state.", "At its size, the gap in r²SCAN is typically 20 to 40% too narrow, by our tests, and can be under half the real one."]}, "run_times": {"this_property": ["r²SCAN+SOC single point with band energies, 8 runs (32 atoms, 18 k-points): from 26 s (bands at 4 k-points) to 2.1 min (bands at 64 k-points) on 16 vCPUs (AMD EPYC), summing to 10 min.", "Gaussian-process model of a hybrid's correction to the bands, 4 runs: 2 to 3 s each on 4 vCPUs (AMD EPYC), summing to 10 s.", "HSE06+SOC single point with band energies, 4 runs (32 atoms, 6 k-points, light settings): from 2.4 min (bands at 9 k-points) to 2.8 min (bands at 12 k-points) on 32 vCPUs (AMD EPYC), summing to 10 min.", "r²SCAN+SOC single point with band energies, 4 runs (32 atoms, 18 k-points): from 89 s to 3.4 min (both of those: bands at 55 k-points) on 16 vCPUs (Intel Xeon), summing to 8.3 min.", "BoltzTraP2, band interpolation and Boltzmann transport, 3 runs (32 atoms, 18 bands): from 10 s (534 irreducible k-points) to 12 s (383 irreducible k-points) on 4 vCPUs (AMD EPYC), summing to 32 s.", "BoltzTraP2, band interpolation and search for valleys (32 atoms, 18 bands, 318 irreducible k-points): 3 s on 4 vCPUs (AMD EPYC).", "Together these used 11 vCPU-hours."]}}